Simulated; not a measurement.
{"formula": "BeZnSi2P4", "space_group": "I-4", "property": "Raman spectrum", "method": {"name": "harmonic modes at Γ, from force constants, Born charges and Raman tensors by perturbation theory in r²SCAN, with Placzek's formula for a powder's areas at 532 nm and 300 K, off resonance", "program": "The DFT code, with our own scripts for the modes, their symmetries and their areas", "known_error": "In our tests on 40 insulators, half of 110 measured Raman lines were met within 1.4%, and nine in ten within 7%; the line of largest area was the one that is measured strongest in 8 of 10 crystals (whose spectra we took from memory), and no efficiency was set against a measured one."}, "notes": ["Strongest means of largest area. Widths aren't calculated, and a narrow line may stand taller.", "Only a few kinds of bond are examined in naming a mode's motion, so it may also stretch others.", "Stability away from Γ wasn't calculated.", "The remaining notes are on the crystal's structure and ground state.", "The gap in r²SCAN is typically 20 to 30% too narrow, by our tests."], "caution": "Some of these results are doubtful; see the notes after them.", "values": {"lines_allowed_by_symmetry": 15, "strongest_line_cm-1": 226, "strongest_line_percent_of_area": 25, "strongest_line_efficiency_1e-9_per_cm_per_sr": 740, "total_efficiency_1e-9_per_cm_per_sr": 3000, "lines": [{"frequency_cm-1": 142, "symmetry": "E", "area_percent_of_strongest": 22, "kinetic_energy_and_motion": "Zn 46%, P 36%"}, {"frequency_cm-1": 155, "symmetry": "B", "area_percent_of_strongest": 7, "kinetic_energy_and_motion": "Zn 57%, P 22%, Si 21%"}, {"frequency_cm-1": 226, "symmetry": "E", "area_percent_of_strongest": 100, "kinetic_energy_and_motion": "P 52%, Si 39%"}, {"frequency_cm-1": 247, "symmetry": "B", "area_percent_of_strongest": 46, "kinetic_energy_and_motion": "P 53%, Si 32%, Be 15%"}, {"frequency_cm-1": 314, "symmetry": "E", "area_percent_of_strongest": 36, "kinetic_energy_and_motion": "P 67%, Zn 21%"}, {"frequency_cm-1": 329, "symmetry": "A", "area_percent_of_strongest": 80, "kinetic_energy_and_motion": "P 100%"}, {"frequency_cm-1": 345, "symmetry": "A", "area_percent_of_strongest": 13, "kinetic_energy_and_motion": "P 100%"}, {"frequency_cm-1": 358, "symmetry": "B", "area_percent_of_strongest": 10, "kinetic_energy_and_motion": "P 67%, Zn 17%, Si 15%"}, {"frequency_cm-1": 393, "symmetry": "A", "area_percent_of_strongest": 13, "kinetic_energy_and_motion": "P 100%; stretches Si–P"}, {"frequency_cm-1": 457, "symmetry": "B", "area_percent_of_strongest": 3, "kinetic_energy_and_motion": "Si 49%, P 49%; stretches Si–P"}, {"frequency_cm-1": 459, "symmetry": "E", "area_percent_of_strongest": 7, "kinetic_energy_and_motion": "Si 62%, P 34%; stretches Si–P"}, {"frequency_cm-1": 481, "symmetry": "E", "area_percent_of_strongest": 10, "kinetic_energy_and_motion": "Si 47%, P 38%, Be 16%; stretches Si–P"}, {"frequency_cm-1": 498, "symmetry": "B", "area_percent_of_strongest": 6, "kinetic_energy_and_motion": "Si 54%, P 43%; stretches Si–P"}, {"frequency_cm-1": 534, "symmetry": "E", "area_percent_of_strongest": 36, "kinetic_energy_and_motion": "Be 66%, P 24%; stretches Be–P"}, {"frequency_cm-1": 558, "symmetry": "B", "area_percent_of_strongest": 15, "kinetic_energy_and_motion": "Be 76%, P 17%; stretches Be–P"}], "optical_modes_by_where_symmetry_allows_them": {"Raman": "3A", "Raman and infrared": "6B + 6E"}, "mean_electronic_permittivity": 9.13}, "structure": {"cell": {"a": 5.242, "c": 10.356}, "sites": [["Be", "2a", 0, 0, 0], ["Zn", "2c", 0, 0.5, 0.25], ["Si", "2b", 0, 0, 0.5], ["Si", "2d", 0, 0.5, 0.75], ["P", "8g", 0.2372, 0.2519, 0.8803]], "relaxed_in": "r²SCAN", "starting_structure": "a calculated one from the Open Quantum Materials Database"}, "ground_state": {"method": "r²SCAN", "program": "dft", "energy_above_hull_meV_per_atom": 10, "magnetic_order": "none"}, "notes_on_the_results": {"notes": ["The line at 329 cm⁻¹ is 80% as strong as the strongest, so the calculation's error could make them change places.", "With a least direct gap of only 1.57 eV in r²SCAN, the Raman strengths are rough, and in our test a gap of 1.2 eV gave ZnO the wrong strongest line. They grow fast as a gap narrows, so any error in the gap shows in them, and a laser of 2.33 eV that is near the real gap, or above it, gives other strengths, by resonance.", "Polar modes are given at their transverse frequencies, with only the Raman area that is scattered within about 15 cm⁻¹ of those. Their longitudinal and oblique waves scatter at other frequencies, up to 575 cm⁻¹, and are left out of the lines, the total and the shares."]}, "run_times": {"this_property": ["r²SCAN DFPT Γ-point phonons, permittivity and Born charges with their ground state (8 atoms, 5×5×5 k-mesh, further k-points of its own for the field's response): 15 s on 16 vCPUs (AMD EPYC).", "r²SCAN DFPT Raman tensors and χ⁽²⁾ with their ground state (8 atoms, 5×5×5 k-mesh, 9×9×9 k-mesh for the density and further k-points of its own for the field's response): 2.0 min on 16 vCPUs (AMD EPYC).", "Together these used 36 vCPU-minutes."]}}